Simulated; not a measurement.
{"formula": "In2O3", "space_group": "R-3c", "property": "point defect", "of": {"defect": "Pr on In's site"}, "method": {"name": "HSE06 supercell at one k-point, with the atoms held where r²SCAN left them after a search in PBEsol, and corrected for its size, with the 4f electrons of Pr held in the core, as many as Pr³⁺ has", "program": "VASP 6.6.1, with our DFT code for the band gap and the permittivities, and pydefect 0.10.1 for the correction", "known_error": "This sort of defect wasn't checked systematically, but donors' levels deeper than 0.1 eV were 0.3 eV from measured ones on average, and anion vacancies' 0.5 eV; any level at which the 4f shell of Pr gains or loses an electron is missing, and so is any charge that needs one; it binds localised holes less deeply than our study in r²SCAN, by up to 2 eV in the widest gaps."}, "notes": ["Charges from +2 to −2 were calculated, in a supercell of 60 atoms whose images lie 9.7 Å apart. There, at one mean-value k-point, away from Γ, VASP relaxed 15 defect structures with PBEsol, and then, with r²SCAN, the best at each charge that the defect held. A relaxation stops, often at its first step in the second functional, once it is predicted to gain under 4 meV more in the first or 8 meV in the second, and that gain is counted. One that runs out of steps may have up to 50 meV left. The size correction (after Kumagai and Oba) uses a static permittivity of 11.1 to 14.0 by axis.", "An electron that might trap itself beside it wasn't sought.", "The remaining notes are on the crystal's structure and ground state.", "The measured crystal that matches it was made under high pressure, and may be only metastable at normal pressure.", "A real form can lie above another if it is made at high pressure or temperature. DFT can also misrank two forms, as r²SCAN puts rutile above anatase, and hcp Co above bcc.", "The gap of an oxide of Zn, Cd, In or tetravalent Sn in r²SCAN is often half the real one."], "caution": "Some of these results are doubtful; see the notes after them.", "structure": {"cell": {"a": 5.508, "c": 14.561}, "sites": [["In", "12c", 0, 0, 0.143], ["O", "18e", 0.2966, 0, 0.25]], "relaxed_in": "r²SCAN", "starting_structure": "a measured one from the Crystallography Open Database"}, "values": {"stable_charges": null, "transition_levels": null}, "ground_state": {"method": "r²SCAN", "program": "our DFT code", "energy_above_hull_meV_per_atom": 21, "magnetic_order": "none"}, "notes_on_the_results": {"notes": ["VASP then ran HSE06 on two of the defect's structures and on the perfect cell, with the atoms held. Those are the states that were stable in r²SCAN or might become so, and the hybrid hasn't tested any other charge. The valence-band top is the perfect cell's highest level, moved by r²SCAN's step from its k-point to the true top, and the gap of 2.7 eV is HSE06's by our DFT code.", "Its levels in HSE06 aren't settled, since the study in r²SCAN, with self-interaction taken out, traps a hole on it, and the hybrid binds it less than that study does, and by under 0.6 eV if at all, on a structure from that study.", "Counting from the valence-band top, the study from r²SCAN's energies, in the same gap, has (+1/0) at 0.52 eV. That study's energy at a charge of +1 isn't plain r²SCAN's, whose self-interaction tends to spread a carrier. The trapped hole's energy is taken from its orbital, as calculated in the same structure without that carrier.", "These further numbers aren't settled. By HSE06's own states, at +1 and 0, (+1/0) lies 0.28 eV above the valence-band top.", "The remaining notes are on the crystal's structure and ground state.", "The crystal lies 21 meV per atom above another structure of this formula, a measured one (COD 2310009) in space group Ia-3."]}, "run_times": {"this_property": ["Our DFT code, r²SCAN single point (10 atoms, 4×4×4 k-mesh): 6 s on 4 vCPUs (Intel Xeon Platinum 8488C).", "Our DFT code, HSE06 single point with band energies, 2 runs (10 atoms, 4×4×4 k-mesh, bands at 1 k-point): 9 to 13 s each on 16 vCPUs (AMD EPYC).", "Our DFT code, r²SCAN single point with band energies (10 atoms, 196 k-points, bands at 4 k-points): 11 s on 4 vCPUs (Intel Xeon).", "Our DFT code, r²SCAN DFPT Γ-point phonons, permittivity and Born charges with their ground state (10 atoms, 5×5×5 k-mesh, further k-points of its own for the field's response): 52 s on 4 vCPUs (Intel Xeon 6975P-C).", "pydefect, finite-size charge corrections, 20 runs: 2 to 3 s each on 4 vCPUs, summing to 42 s.", "Its runs, timed or not, include those on the perfect crystal, and the semilocal search for the defect's structures."]}}